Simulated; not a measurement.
{"formula": "CsAu3Se2", "space_group": "P-3m1", "property": "Bader charges", "method": {"name": "r²SCAN+rVV10, with Bader's analysis of the density", "program": "our DFT code", "known_error": "In our tests on over 100 crystals, our DFT code's and VASP's mean charges of an element differed by 0.01 e in the median, and by about 0.3 e at most, in perchlorates, where our DFT code's match a calculation with all the electrons."}, "notes": ["A Bader charge is not an oxidation state: in a salt it's usually smaller, and in an alloy it also counts how the atoms share the space.", "Our own script averages the atoms' charges, and gives any maximum of the density on a bond between two like atoms of a non-metal or metalloid to those atoms.", "The values leave out spin–orbit coupling.", "The remaining notes are on the crystal's structure and ground state.", "The gap in r²SCAN+rVV10 is typically 20 to 30% too narrow, by our tests.", "With spin–orbit coupling a gap in r²SCAN+rVV10 is usually too narrow, so it needn't be nearer the real one than the gap without."], "structure": {"cell": {"a": 6.282, "c": 5.144}, "sites": [["Cs", "1a", 0, 0, 0], ["Au", "3f", 0.5, 0, 0.5], ["Se", "2d", "1/3", "2/3", 0.1796]], "relaxed_in": "r²SCAN+rVV10", "starting_structure": "a measured one from the Crystallography Open Database"}, "values": {"mean_charges_e": {"Cs": 0.82, "Au": -0.07, "Se": -0.3}, "mean_basin_volumes_Å3": {"Cs": 36.9, "Au": 28.4, "Se": 26.8}}, "ground_state": {"method": "r²SCAN+rVV10", "program": "our DFT code", "energy_above_hull_meV_per_atom": 0, "magnetic_order": "none"}, "repeats": [{"of": "Bader's analysis", "report": ["The program critic2 divided VASP's r²SCAN+rVV10 density of our DFT code's structure among the atoms by Bader's method.", "Bader charges, in e, as each element's mean: Cs +0.82, Au −0.08 and Se −0.29."]}], "run_times": {"this_property": ["Our DFT code, r²SCAN+rVV10 single point with Bader charges (6 atoms, 243 k-points): 13 s on 4 vCPUs (AMD EPYC)."]}}